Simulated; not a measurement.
{"material": "amorphous Ge₃₀Sb₁₆Te₄₈Se₆", "family": "selector and phase-change alloys", "design": {"base": "Te", "second": "Sb", "second_percent": 16, "third": "Ge", "third_percent": 30, "fourth": "Se", "fourth_percent": 6}, "nominal_atomic_percent": {"Ge": 30.0, "Sb": 16.0, "Se": 6.0, "Te": 48.0}, "method": "One cell of this glass, which learned potentials quenched from the melt and DFT then relaxed. One cell's values scatter about the glass's. The melts were cooled under a load, which was chosen to bring six trial glasses near their measured densities. So fast a quench leaves more disorder than a real glass has, and the composition may really crystallise or unmix. The cells were relaxed in r²SCAN+rVV10 at one k-point, without spin, first by VASP and then more tightly by our DFT code, which moved this cell's atoms by up to 0.06 Å. The density, the neighbours, the spectrum and HSE06's levels are our DFT code's, of the cells as it left them. The moduli, the formation energy and any dielectric constant are VASP's, of the cells as VASP had left them. A cell counts as relaxed if no force is over 0.15 eV/Å. A learned potential proposes how the ions follow a strain or a field, and directions in which it slides are pinned. That can leave one cell's modulus a fifth too high. The moduli are Voigt's averages, an upper bound. Neighbours are counted within 0.4 Å of the sum of their covalent radii but not across four-membered rings, and their means are over the atoms. The mean bond length averages each kind of bond's median. The formation energy is from the elements' crystals and molecules, whose runs had their own cutoff and k-meshes, with no correction. The electrons' responses are plain r²SCAN's. The spectrum is our DFT code's, of independent electrons on a 2×2×2 mesh, with the empty bands raised by HSE06's shift. Tauc's line is fitted where α is 100,000 to 400,000 per cm. The index is at 1550 nm, from that spectrum alone. The index leaves out the defects' absorption, below the Tauc gap or under 0.25 eV in r²SCAN. A nearly gapless cell's index can be a fifth from the others'. In plain r²SCAN this cell's gap is 0.28 eV at Γ, but 0.02 eV on the spectrum's mesh, so a gap at Γ overstates its band gap.", "check_against_measurements": {"summary": "Against measurements on chalcogenide films and glasses, this method's mean error, and its root-mean-square error in a change, were: density 3% low and 4% (32 cases, and 1 with no value); Young's modulus 14% low and 20% (32 cases); index 7% high and 11% (18 cases); dielectric constant κ 4% high and 24% (8 cases, and 2 with no value); Tauc gap 22% low and 29% (27 cases). Over amorphous materials of all sorts, they were 1% high and 2% for 50 bond lengths, and 1% high and 13% for 53 coordination numbers. Between like materials the Tauc gap did no better than predicting no change. There were too few cases to judge dielectric constant κ. No formation energy or thermal conductivity was compared. The check didn't have our DFT code's relaxation, spectra and levels, so the errors with those are untested.", "properties": {"density": {"bar": "met", "least_change_taken_as_resolved": "10%"}, "Young's modulus": {"bar": "missed, with an error in a change of 20%, against a bar of 13% and 44% for predicting no change", "least_change_taken_as_resolved": "22%"}, "refractive index": {"bar": "missed, with an error in a change of 11%, against a bar of 3.5% and 22% for predicting no change", "least_change_taken_as_resolved": "13%"}, "mean bond length": {"bar": "missed, with an error in a change of 2.7% among films, against a bar of 2% and 22% for predicting no change", "least_change_taken_as_resolved": "4%"}, "mean coordination number": {"bar": "missed, with an error in a change of 13% (15% among films), against a bar of 10% and 69% for predicting no change", "least_change_taken_as_resolved": "17%"}}, "failed": {"Tauc gap, between like materials": "an error in a change of 29%, against a bar of 9% and 24% for predicting no change"}}, "atoms_in_the_cell": {"Ge": 30, "Sb": 16, "Se": 6, "Te": 48}, "density_g_per_cm3": 5.568, "youngs_modulus_gpa": null, "mean_coordination": 2.84, "mean_bond_length_angstrom": 2.721, "formation_energy_ev_per_atom": 0.022, "refractive_index": 4.639, "tauc_gap_ev": null, "bulk_modulus_gpa": null, "shear_modulus_gpa": null, "hse06_gap_between_levels_at_gamma_ev": 0.366, "failures": ["It gave no response to a field. As VASP had left it, its gap in r²SCAN is under 0.25 eV, which is too narrow for a finite field."], "structure_from_the_learned_potential": {"cubic_cell_side_angstrom": 14.776, "positions_angstrom": {"Ge": [[10.057, 5.743, 3.289], [3.353, 5.108, 13.583], [11.147, 8.541, 11.037], [9.857, 0.985, 8.417], [11.214, 6.984, 8.991], [10.185, 2.379, 0.23], [10.399, 13.452, 1.556], [6.779, 2.559, 9.551], [8.29, 13.614, 2.951], [9.624, 10.635, 14.115], [7.509, 7.924, 10.46], [2.075, 5.207, 2.494], [2.823, 11.522, 3.898], [10.378, 10.858, 11.708], [9.357, 12.568, 6.173], [12.02, 7.214, 6.529], [4.39, 6.184, 9.896], [8.721, 11.544, 9.927], [6.563, 13.311, 9.89], [4.855, 9.885, 10.535], [13.194, 0.808, 13.0], [9.409, 8.212, 14.668], [7.249, 14.271, 14.391], [5.6, 3.851, 3.191], [6.311, 5.758, 6.469], [14.177, 10.487, 12.681], [12.244, 0.114, 2.385], [5.848, 14.386, 12.209], [13.419, 3.674, 8.123], [9.385, 3.473, 7.424]], "Sb": [[7.7, 5.322, 1.973], [2.837, 8.872, 12.045], [0.111, 8.346, 8.983], [0.123, 11.734, 6.895], [10.675, 3.582, 11.091], [2.101, 1.955, 0.447], [9.004, 9.617, 3.114], [3.593, 11.244, 14.692], [1.74, 8.264, 4.991], [2.135, 0.714, 10.584], [1.774, 0.743, 7.0], [1.605, 1.039, 3.175], [13.936, 1.533, 6.092], [0.677, 7.734, 0.28], [6.767, 11.44, 3.538], [5.572, 14.469, 5.53]], "Se": [[6.834, 9.958, 11.82], [8.62, 1.074, 10.525], [6.944, 0.473, 1.806], [4.469, 12.027, 9.624], [2.151, 6.756, 10.609], [11.319, 11.364, 0.874]], "Te": [[3.276, 12.751, 6.13], [12.164, 1.59, 9.685], [14.604, 6.351, 6.934], [7.49, 3.478, 5.569], [5.288, 0.523, 8.278], [5.646, 5.98, 12.146], [12.196, 3.306, 13.627], [0.16, 13.966, 9.014], [5.291, 8.219, 8.515], [8.132, 3.785, 14.378], [9.912, 14.65, 13.966], [9.019, 0.158, 5.127], [14.667, 3.141, 3.926], [11.276, 7.262, 1.426], [8.9, 5.553, 9.037], [10.589, 12.957, 8.422], [12.502, 12.333, 11.909], [4.48, 4.387, 8.072], [3.404, 7.079, 0.704], [3.509, 13.722, 13.263], [4.127, 9.313, 3.689], [12.836, 10.076, 7.915], [1.576, 2.921, 8.863], [14.768, 6.98, 2.954], [13.11, 13.959, 4.671], [0.623, 10.669, 0.315], [6.984, 7.772, 0.749], [2.177, 9.854, 7.652], [5.152, 2.097, 11.713], [10.862, 11.136, 4.632], [0.514, 2.309, 12.205], [9.529, 6.921, 12.368], [1.26, 10.942, 10.953], [13.307, 8.062, 12.551], [3.367, 13.156, 1.985], [12.898, 5.29, 10.331], [6.919, 11.659, 6.404], [11.525, 4.419, 6.178], [0.457, 4.208, 0.546], [11.015, 2.418, 2.67], [4.626, 6.041, 4.316], [7.254, 11.639, 0.163], [8.693, 7.471, 4.876], [3.737, 2.012, 4.838], [14.208, 14.73, 0.68], [9.008, 9.304, 8.553], [4.583, 3.39, 0.609], [0.323, 10.603, 4.065]]}}, "structure_relaxed_by_dft": {"cubic_cell_side_angstrom": 14.734, "positions_angstrom": {"Ge": [[9.978, 5.619, 3.08], [3.223, 4.955, 13.544], [11.11, 8.531, 10.964], [9.525, 0.868, 8.613], [11.08, 7.136, 8.774], [10.234, 2.416, 0.041], [10.388, 13.439, 1.38], [6.835, 2.663, 9.496], [8.369, 13.611, 2.846], [9.43, 10.634, 13.945], [7.565, 7.79, 10.151], [2.19, 5.045, 2.504], [3.041, 11.546, 3.868], [10.314, 10.84, 11.606], [9.483, 12.531, 6.139], [12.234, 7.495, 6.458], [4.394, 6.151, 9.853], [8.694, 11.364, 9.74], [6.647, 13.209, 10.109], [4.896, 9.841, 10.504], [13.413, 0.93, 12.612], [9.273, 8.172, 14.491], [7.233, 14.38, 14.32], [5.54, 3.747, 3.236], [6.358, 5.687, 6.509], [14.027, 10.39, 12.909], [12.273, 0.092, 2.144], [5.845, 14.707, 12.177], [13.34, 3.945, 8.008], [9.738, 3.396, 6.987]], "Sb": [[7.614, 5.166, 1.767], [3.212, 8.603, 12.255], [0.236, 8.451, 9.228], [0.221, 11.773, 7.088], [10.6, 3.653, 10.986], [1.864, 1.662, 0.855], [9.109, 9.566, 3.117], [2.909, 11.538, 14.203], [2.065, 8.238, 5.202], [2.312, 0.931, 10.392], [0.665, 0.495, 7.117], [1.611, 0.875, 3.76], [12.877, 1.307, 5.95], [0.229, 7.488, 0.659], [6.882, 11.425, 3.522], [5.645, 14.696, 5.567]], "Se": [[7.018, 9.802, 11.582], [8.581, 1.247, 10.899], [7.0, 0.57, 1.806], [4.537, 12.017, 9.68], [2.174, 6.694, 10.631], [11.134, 11.275, 0.784]], "Te": [[3.452, 12.892, 6.07], [11.99, 1.698, 9.488], [14.704, 6.466, 7.149], [7.475, 3.421, 5.484], [5.548, 0.413, 8.405], [5.496, 6.211, 12.242], [12.302, 3.316, 13.417], [0.146, 13.829, 9.562], [5.177, 8.225, 8.417], [8.041, 3.652, 14.108], [9.898, 14.626, 13.803], [9.331, 0.113, 4.946], [14.501, 2.959, 4.33], [11.194, 7.141, 1.218], [9.011, 5.298, 8.771], [10.657, 13.017, 8.438], [12.447, 12.26, 11.953], [4.547, 4.28, 8.11], [3.075, 6.999, 0.693], [3.378, 14.078, 13.033], [4.317, 9.266, 3.756], [12.882, 10.16, 8.111], [1.254, 2.899, 8.364], [0.13, 6.83, 3.392], [13.299, 13.781, 4.298], [0.117, 10.385, 0.713], [6.897, 7.642, 0.689], [2.295, 9.971, 7.873], [5.095, 2.459, 11.586], [10.933, 10.803, 4.834], [0.913, 2.431, 12.328], [9.45, 6.881, 12.2], [1.43, 10.818, 11.462], [13.19, 7.983, 12.499], [3.393, 13.124, 1.855], [12.881, 5.322, 10.246], [6.997, 11.734, 6.334], [11.648, 4.857, 5.736], [0.234, 3.98, 0.862], [11.185, 2.482, 2.48], [4.621, 6.002, 4.39], [7.107, 11.717, 14.707], [8.623, 7.321, 4.704], [3.792, 2.181, 5.034], [14.162, 14.528, 0.373], [9.037, 9.125, 8.226], [4.353, 3.285, 0.68], [0.557, 10.541, 4.312]]}}, "structure_as_vasp_had_left_it": {"cubic_cell_side_angstrom": 14.748, "positions_angstrom": {"Ge": [[10.026, 5.622, 3.07], [3.232, 4.962, 13.537], [11.134, 8.541, 10.969], [9.525, 0.866, 8.63], [11.088, 7.146, 8.769], [10.231, 2.408, 0.045], [10.389, 13.449, 1.384], [6.822, 2.671, 9.522], [8.376, 13.617, 2.861], [9.429, 10.643, 13.95], [7.582, 7.788, 10.141], [2.206, 5.056, 2.491], [3.057, 11.558, 3.878], [10.321, 10.848, 11.611], [9.504, 12.545, 6.149], [12.253, 7.498, 6.454], [4.405, 6.154, 9.853], [8.708, 11.37, 9.734], [6.653, 13.22, 10.134], [4.908, 9.845, 10.501], [13.411, 0.937, 12.612], [9.287, 8.178, 14.494], [7.216, 14.387, 14.352], [5.553, 3.754, 3.237], [6.366, 5.681, 6.514], [14.044, 10.416, 12.91], [12.277, 0.089, 2.151], [5.823, 14.715, 12.209], [13.351, 3.949, 8.027], [9.748, 3.374, 6.987]], "Sb": [[7.642, 5.165, 1.778], [3.228, 8.601, 12.259], [0.243, 8.473, 9.231], [0.235, 11.799, 7.089], [10.584, 3.658, 11.001], [1.833, 1.678, 0.835], [9.111, 9.565, 3.12], [2.936, 11.51, 14.248], [2.067, 8.247, 5.208], [2.314, 0.93, 10.425], [0.689, 0.496, 7.129], [1.604, 0.876, 3.755], [12.9, 1.302, 5.965], [0.234, 7.5, 0.651], [6.883, 11.432, 3.548], [5.66, 0.009, 5.591]], "Se": [[7.033, 9.805, 11.576], [8.586, 1.249, 10.922], [6.994, 0.563, 1.828], [4.539, 12.029, 9.699], [2.184, 6.711, 10.639], [11.129, 11.279, 0.785]], "Te": [[3.471, 12.92, 6.071], [11.995, 1.704, 9.503], [14.726, 6.469, 7.159], [7.468, 3.392, 5.497], [5.531, 0.418, 8.441], [5.515, 6.206, 12.246], [12.293, 3.32, 13.431], [0.145, 13.834, 9.574], [5.194, 8.228, 8.408], [8.037, 3.647, 14.124], [9.884, 14.631, 13.817], [9.368, 0.113, 4.948], [14.51, 2.97, 4.335], [11.224, 7.174, 1.211], [9.016, 5.291, 8.767], [10.687, 13.032, 8.447], [12.445, 12.281, 11.951], [4.544, 4.274, 8.116], [3.086, 7.017, 0.677], [3.353, 14.063, 13.047], [4.336, 9.275, 3.768], [12.899, 10.168, 8.099], [1.248, 2.904, 8.399], [0.131, 6.849, 3.393], [13.334, 13.793, 4.298], [0.125, 10.411, 0.712], [6.912, 7.637, 0.685], [2.312, 9.988, 7.873], [5.077, 2.461, 11.615], [10.946, 10.813, 4.828], [0.906, 2.445, 12.358], [9.472, 6.882, 12.203], [1.451, 10.844, 11.481], [13.227, 7.994, 12.494], [3.366, 13.142, 1.856], [12.882, 5.327, 10.266], [7.008, 11.772, 6.358], [11.664, 4.848, 5.739], [0.203, 4.006, 0.878], [11.196, 2.489, 2.485], [4.623, 6.013, 4.392], [7.095, 11.715, 14.723], [8.649, 7.306, 4.71], [3.787, 2.201, 5.031], [14.16, 14.546, 0.367], [9.051, 9.125, 8.212], [4.337, 3.297, 0.684], [0.566, 10.561, 4.311]]}}, "notes_on_the_results": {"why_null": "Values of tauc_gap_ev that aren't known to be sound are left out. Values of youngs_modulus_gpa, bulk_modulus_gpa and shear_modulus_gpa that aren't known to be sound are left out."}, "run_times": ["melt and quench on a learned NEP in LAMMPS, and an anneal on PET-MAD-S 1.6, 6 runs (100 atoms): 755 to 1,022 s each on 4 vCPUs (Intel Xeon).", "r²SCAN+rVV10 relaxation in our DFT code, 6 runs (100 atoms): 99 to 248 s each on 8 vCPUs (AMD EPYC).", "r²SCAN optical spectrum and HSE06 levels in our DFT code, 6 runs (100 atoms): 114 to 246 s each on 16 vCPUs (AMD EPYC)."]}